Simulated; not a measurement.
{"material": "amorphous Ge₅₀Ta₅₀ oxide", "family": "optical oxide films and glasses", "design": {"base": "Ta", "second": "Ge", "second_percent": 50, "third": null, "third_percent": 0, "fourth": null, "fourth_percent": 0}, "nominal_atomic_percent": {"Ge": 15.38, "O": 69.23, "Ta": 15.38}, "method": "One cell of this glass, which learned potentials quenched from the melt and DFT then relaxed. One cell's values scatter about the glass's. Springs kept the hot anions from pairing. So fast a quench leaves more disorder than a real glass has, and the composition may really crystallise or unmix. VASP then calculated the cells in r²SCAN+rVV10 at one k-point, without spin. A cell counts as relaxed if no force is over 0.15 eV/Å. A learned potential proposes how the ions follow a strain or a field, and directions in which it slides are pinned. That can leave one cell's modulus a fifth too high. The moduli are Voigt's averages, an upper bound. Neighbours are counted within 1.32 times the cation's usual distance to its three nearest anions, and their means are over the cations. The mean bond length averages each kind of bond's median. The formation energy is from the elements' crystals and molecules, whose runs had their own cutoff and k-meshes, with no correction. The electrons' responses are plain r²SCAN's. The spectrum is of independent electrons on a finer mesh, with the empty bands raised by HSE06's shift. Tauc's line is fitted where α is 30,000 to 200,000 per cm, and no gap is given where it ends well below the cells' lowest transitions. The index is at 633 nm, from ε∞ in a finite field, with that spectrum's dispersion.", "check_against_measurements": {"summary": "Against measurements on dense films and bulk glasses of oxides and oxynitrides, this method's mean error, and its root-mean-square error in a change, were: density 1% low and 5% (45 cases); Young's modulus 18% low and 21% (29 cases); index 1% high and 3% (34 cases); dielectric constant κ 3% low and 37% (76 cases); Tauc gap 13% low and 23% (31 cases, and 1 with no value). Over amorphous materials of all sorts, they were 1% high and 2% for 50 bond lengths, and 1% high and 13% for 53 coordination numbers. No formation energy or thermal conductivity was compared.", "properties": {"density": {"bar": "met", "least_change_taken_as_resolved": "12%"}, "Young's modulus": {"bar": "missed, with an error in a change of 21% (23% among films), against a bar of 11% and 64% for predicting no change", "least_change_taken_as_resolved": "26%"}, "refractive index": {"bar": "missed, with an error in a change of 4.1% among films, against a bar of 3.5% and 19% for predicting no change", "least_change_taken_as_resolved": "7%"}, "dielectric constant κ": {"bar": "missed, with an error in a change of 37% (45% among films), against a bar of 15% and 90% for predicting no change", "least_change_taken_as_resolved": "57%"}, "Tauc gap": {"bar": "missed, with an error in a change of 23%, against a bar of 9% and 39% for predicting no change", "least_change_taken_as_resolved": "26%"}, "mean bond length": {"bar": "missed, with an error in a change of 2.7% among films, against a bar of 2% and 22% for predicting no change", "least_change_taken_as_resolved": "4%"}, "mean coordination number": {"bar": "missed, with an error in a change of 13% (15% among films), against a bar of 10% and 69% for predicting no change", "least_change_taken_as_resolved": "17%"}}}, "atoms_in_the_cell": {"Ge": 16, "O": 72, "Ta": 16}, "density_g_per_cm3": 5.599, "mean_coordination": 4.75, "mean_bond_length_angstrom": 1.86, "formation_energy_ev_per_atom": -2.422, "static_dielectric_constant": 10.779, "refractive_index": 1.868, "tauc_gap_ev": 5.048, "electronic_dielectric_constant": 3.377, "hse06_gap_between_levels_at_gamma_ev": 4.843, "failures": ["It gave no elastic constants. They came out unstable, which this method's noise can cause."], "structure_from_the_learned_potential": {"cubic_cell_side_angstrom": 11.63, "positions_angstrom": {"Ge": [[5.901, 5.791, 5.036], [9.526, 8.438, 9.925], [7.775, 6.801, 0.421], [2.135, 10.417, 4.617], [6.356, 0.68, 11.233], [4.593, 10.962, 9.236], [7.798, 4.872, 2.772], [8.615, 2.286, 1.217], [9.596, 7.086, 7.141], [6.864, 9.539, 1.376], [9.322, 9.227, 3.178], [6.455, 8.933, 4.445], [5.025, 5.413, 11.435], [1.238, 7.433, 8.28], [1.53, 4.561, 9.425], [5.66, 4.301, 8.86]], "O": [[8.197, 8.079, 6.956], [4.084, 1.882, 5.715], [5.621, 1.63, 0.97], [2.167, 3.808, 5.168], [2.083, 2.093, 7.367], [4.912, 3.987, 10.403], [2.201, 11.556, 9.483], [9.14, 7.142, 11.015], [3.806, 10.832, 4.841], [5.757, 8.436, 7.803], [0.666, 7.265, 6.677], [2.116, 4.23, 11.038], [9.451, 1.749, 8.834], [8.615, 9.451, 1.579], [8.035, 0.933, 0.338], [10.744, 0.777, 5.431], [6.965, 1.398, 9.7], [1.232, 11.367, 3.416], [10.844, 9.334, 5.852], [0.177, 2.41, 3.522], [8.826, 10.883, 7.206], [8.111, 8.453, 4.18], [8.066, 9.203, 9.415], [7.53, 3.572, 1.62], [0.056, 11.326, 8.176], [9.437, 5.404, 7.578], [6.209, 10.849, 8.583], [3.442, 11.521, 2.033], [2.985, 7.338, 7.982], [2.606, 4.502, 8.058], [1.955, 1.85, 0.798], [8.485, 6.241, 1.909], [1.373, 4.376, 2.262], [4.1, 9.361, 9.666], [8.633, 2.821, 6.522], [9.217, 1.773, 2.783], [6.196, 5.231, 3.384], [9.894, 2.915, 0.112], [6.258, 10.627, 0.194], [8.977, 4.422, 3.943], [1.391, 11.009, 6.11], [6.779, 5.527, 11.392], [5.527, 7.518, 4.912], [11.479, 0.671, 10.607], [6.534, 1.123, 6.793], [10.433, 7.856, 8.512], [9.711, 10.83, 3.718], [3.913, 11.453, 7.552], [5.807, 0.864, 3.958], [0.842, 6.161, 9.423], [10.055, 6.736, 5.481], [10.594, 9.662, 10.555], [0.193, 3.388, 9.367], [10.999, 4.093, 5.552], [1.68, 8.764, 4.465], [7.322, 3.788, 8.644], [1.188, 8.97, 9.143], [5.989, 9.719, 2.913], [5.502, 5.959, 8.461], [1.456, 10.424, 0.189], [0.64, 6.058, 4.062], [4.933, 3.127, 7.798], [3.647, 2.705, 2.624], [7.344, 5.346, 5.887], [4.673, 0.521, 10.479], [11.313, 0.395, 1.675], [6.509, 7.973, 0.688], [6.368, 10.164, 5.749], [4.531, 4.916, 5.737], [4.296, 6.816, 10.705], [4.106, 4.915, 1.192], [10.771, 8.297, 3.262]], "Ta": [[0.095, 7.666, 4.823], [4.678, 1.206, 2.468], [4.524, 7.598, 8.948], [0.662, 4.125, 4.216], [0.613, 10.48, 10.093], [10.633, 2.21, 10.169], [10.587, 10.965, 6.593], [7.289, 9.585, 7.692], [2.616, 3.698, 1.168], [1.552, 0.16, 1.467], [10.688, 0.844, 3.433], [2.029, 0.328, 7.655], [7.653, 2.034, 8.087], [3.49, 3.552, 6.604], [9.106, 4.493, 5.897], [5.179, 0.36, 5.699]]}}, "structure_relaxed_by_dft": {"cubic_cell_side_angstrom": 11.56, "positions_angstrom": {"Ge": [[5.847, 5.828, 4.969], [9.414, 8.429, 9.784], [7.909, 6.746, 0.556], [2.125, 10.483, 4.304], [6.315, 0.467, 11.106], [4.257, 10.922, 9.132], [7.734, 4.738, 2.759], [8.475, 2.142, 1.305], [9.43, 7.118, 6.992], [6.915, 9.613, 1.387], [9.203, 9.44, 3.374], [6.25, 8.991, 4.331], [5.151, 5.285, 11.447], [1.275, 7.277, 8.172], [1.567, 4.538, 9.494], [5.746, 4.165, 8.845]], "O": [[8.168, 8.259, 6.7], [4.039, 2.006, 5.653], [5.632, 0.894, 1.187], [2.114, 3.919, 5.109], [1.993, 2.178, 7.228], [5.128, 3.824, 10.448], [2.314, 11.333, 9.243], [9.205, 7.299, 11.086], [3.787, 11.06, 4.354], [5.734, 8.263, 7.727], [0.826, 7.16, 6.521], [2.327, 4.214, 11.024], [9.561, 1.68, 8.992], [8.586, 9.992, 1.822], [7.985, 0.924, 0.208], [10.933, 0.982, 5.486], [6.97, 1.125, 9.548], [1.029, 11.462, 3.302], [10.884, 9.289, 5.993], [11.496, 2.607, 3.377], [8.656, 11.103, 7.229], [7.894, 8.479, 4.027], [7.91, 9.112, 9.274], [7.349, 3.425, 1.646], [0.029, 11.324, 8.017], [9.267, 5.447, 7.49], [5.902, 10.754, 8.413], [3.053, 11.193, 1.867], [3.032, 7.136, 8.016], [2.528, 4.509, 8.045], [1.791, 1.844, 0.77], [8.675, 5.968, 1.911], [1.59, 4.319, 2.309], [4.043, 9.23, 9.58], [8.762, 2.688, 6.514], [8.978, 1.554, 2.884], [6.179, 5.326, 3.305], [9.882, 2.804, 0.369], [6.47, 10.274, 11.419], [8.846, 4.196, 3.961], [1.536, 10.982, 5.882], [6.888, 5.562, 11.35], [5.382, 7.546, 4.8], [0.125, 0.634, 10.693], [6.523, 1.222, 6.754], [10.296, 7.765, 8.408], [9.592, 10.883, 4.352], [3.798, 11.46, 7.323], [5.827, 0.896, 4.038], [0.805, 6.115, 9.402], [10.014, 6.816, 5.37], [10.42, 9.762, 10.282], [0.222, 3.387, 9.55], [10.937, 4.233, 5.53], [1.714, 8.808, 4.261], [7.376, 3.57, 8.578], [1.138, 8.846, 8.946], [5.817, 9.905, 2.81], [5.598, 5.851, 8.526], [1.331, 10.154, 0.061], [0.553, 6.153, 3.864], [4.823, 3.145, 7.791], [3.679, 2.288, 2.52], [7.272, 5.329, 5.835], [4.609, 0.476, 10.43], [10.975, 0.299, 1.693], [6.743, 7.896, 1.15], [6.181, 10.152, 5.693], [4.481, 4.994, 5.707], [4.379, 6.706, 10.763], [4.299, 4.698, 1.284], [10.678, 8.555, 3.315]], "Ta": [[0.123, 7.74, 4.78], [4.526, 0.642, 2.616], [4.552, 7.469, 8.985], [0.633, 4.263, 4.135], [0.604, 10.356, 9.886], [10.675, 2.15, 10.363], [10.352, 10.994, 6.394], [7.086, 9.567, 7.607], [2.773, 3.524, 1.223], [1.281, 0.11, 1.235], [10.648, 0.95, 3.498], [1.879, 0.401, 7.426], [7.819, 1.822, 8.069], [3.435, 3.623, 6.567], [9.03, 4.397, 5.882], [5.154, 0.497, 5.754]]}}, "run_times": ["melt and quench on the learned potential PET-MAD-S 1.6 (with VASP's single points, to correct its pressure), 6 runs (104 atoms): 7,595 to 14,475 s each on 4 vCPUs (AMD EPYC, Intel Xeon).", "r²SCAN+rVV10 relaxation in VASP, 6 runs (104 atoms): 1,146 to 3,956 s each on 16 vCPUs (AMD EPYC, Intel Xeon).", "r²SCAN response to a field in VASP, 4 runs (104 atoms): 1,537 to 3,953 s each on 16 vCPUs (AMD EPYC, Intel Xeon).", "r²SCAN response to a field in VASP (again, by damped steps, as the Born charges had missed their sum rule) (104 atoms): 3,497 s on 16 vCPUs (AMD EPYC).", "r²SCAN+rVV10 force constants in VASP, 4 runs (104 atoms): 875 to 1,593 s each on 16 vCPUs (AMD EPYC).", "r²SCAN+rVV10 elastic constants in VASP, 5 runs (104 atoms): 1,639 to 2,736 s each on 16 vCPUs (AMD EPYC).", "HSE06 levels in VASP, 4 runs (104 atoms): 273 to 478 s each on 16 vCPUs (AMD EPYC, Intel Xeon).", "r²SCAN optical spectrum in VASP, 4 runs (104 atoms): 564 to 1,170 s each on 16 vCPUs (AMD EPYC, Intel Xeon).", "r²SCAN+rVV10 elastic constants in VASP, with no result: 1,988 s on 16 vCPUs (AMD EPYC)."]}